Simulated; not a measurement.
{"formula": "Cu2HgSiTe3Se", "space_group": "Cm", "property": "point defect", "of": {"defect": "F on Te's site", "site": ["Te", "2a", 0.6368, 0, 0.2091]}, "method": {"name": "HSE06 supercell at one k-point, with the atoms held where r²SCAN+rVV10 left them after a search in PBEsol, and corrected for its size", "program": "VASP 6.6.1, with our DFT code for the band gap and the permittivities, and pydefect 0.10.1 for the correction", "known_error": "Twenty donors' levels were 0.13 eV from measured ones on average, but the eight deeper than 0.1 eV were 0.3 off and the worst 1.2."}, "notes": ["Charges from +1 to −1 were calculated, in a supercell of 48 atoms whose images lie 11.1 Å apart. There, at one mean-value k-point, away from Γ, VASP relaxed 13 defect structures with PBEsol, and then, with r²SCAN+rVV10, the best at each charge that the defect held. A relaxation stops, often at its first step in the second functional, once it is predicted to gain under 4 meV more in the first or 8 meV in the second, and that gain is counted. One that runs out of steps may have up to 50 meV left. The size correction (after Kumagai and Oba) uses a static permittivity of 12.6 to 16.6 by axis, from our DFT code's perturbation theory with r²SCAN. That functional gives this crystal a direct gap of only 0.27 eV, so the permittivity is a rough one, from a coarse k-mesh that avoids the points of high symmetry. Of two sites it is on the one that is lowest at a charge of +1, by 0.14 eV in PBEsol. Its other charges were started only there, and on another site its levels may differ.", "Only the nearest neighbours are listed, so longer bonds may be left out.", "The remaining notes are on the crystal's structure and ground state.", "r²SCAN+rVV10 puts Cu's and Ag's filled d levels too high, so such a compound's gap is typically 0.6 to 1.1 eV too narrow, and can close.", "With spin–orbit coupling a gap in r²SCAN+rVV10 is usually too narrow, so it needn't be nearer the real one than the gap without."], "caution": "Some of these results are doubtful; see the notes after them.", "structure": {"cell": {"a": 8.51, "b": 8.543, "c": 7.121, "beta": 126.05}, "sites": [["Cu", "4b", 0, 0.2365, 0], ["Hg", "2a", 0.5011, 0, 0.4891], ["Si", "2a", 0.0069, 0, 0.4757], ["Te", "2a", 0.6368, 0, 0.2091], ["Te", "4b", 0.1328, 0.2275, 0.7585], ["Se", "2a", 0.0989, 0, 0.2275]], "relaxed_in": "r²SCAN+rVV10", "starting_structure": "a calculated one from the Open Quantum Materials Database"}, "values": {"host_band_gap_eV": 0.7, "stable_charges": null, "transition_levels": [{"charges": "+1/-1", "above_valence_band_eV": null, "below_conduction_band_eV": null}]}, "ground_state": {"method": "r²SCAN+rVV10", "program": "our DFT code", "energy_above_hull_meV_per_atom": 23, "magnetic_order": "none"}, "notes_on_the_results": {"notes": ["VASP then ran HSE06 on two of the defect's structures and on the perfect cell, with the atoms held. Those are the states that were stable in r²SCAN or might become so, and the hybrid hasn't tested any other charge. The valence-band top is the perfect cell's highest level, moved by r²SCAN's step from its k-point to the true top, and the gap of 0.7 eV is HSE06's by our DFT code. Spin–orbit coupling is left out, and may narrow that gap by up to a few tenths of an eV.", "As the Fermi level rises through the gap, the defect's charge seems to go from +1 to −1. (+1/−1) isn't settled: at a charge of 0, not every starting structure settled in the search for a distortion that traps its electron. Whatever that state's energy, the charges +1 and −1 cross 0.62 eV above the valence-band top and 0.09 eV below the conduction-band bottom, so the donor level is at least that deep. The charge of −1 may not be stable at all, since the state at a charge of 0 may lie lower.", "Counting from the valence-band top, the study from r²SCAN+rVV10's energies, in the same gap, has (+1/−1) unsettled at 0.44 eV.", "At a charge of +1, it has 1 Si at 1.62 Å, where Te had 1 Si at 2.55 Å, 2 Cu at 2.57 Å and 1 Hg at 2.83 Å (of which 2 Cu are now 3.55 to 3.75 Å away and 1 Hg is now 3.90 Å away), and lies 1.0 Å off the site. At a charge of −1, it has 1 Si at 1.62 Å and 1 Hg at 2.76 Å, where Te had 1 Si at 2.55 Å, 2 Cu at 2.57 Å and 1 Hg at 2.83 Å (of which 2 Cu are now 3.44 to 3.63 Å away), and lies 1.2 Å off the site, and one Hg atom has moved 1.6 Å towards the defect's site.", "Not every starting structure settled in the search for a distortion that traps an electron at a charge of +1, so a lower state at a charge of 0 may have been missed."]}, "run_times": {"this_property": ["Our DFT code, r²SCAN single point, 2 runs (8 atoms): 12 s (48 k-points) and 28 s (200 k-points) on 4 vCPUs (AMD EPYC).", "Our DFT code, r²SCAN single point with band energies (8 atoms, 5×5×5 k-mesh, bands at 172 k-points): 15 s on 16 vCPUs (AMD EPYC).", "Our DFT code, r²SCAN single point with band energies, 3 runs (8 atoms): from 11 s (100 k-points, bands at 4 k-points) to 20 s (5×5×5 k-mesh, bands at 5 k-points) on 4 vCPUs, summing to 51 s.", "Our DFT code, HSE06 single point with band energies, 2 runs (8 atoms, 75 k-points): 2.1 min (bands at 2 k-points) and 2.1 min (bands at 5 k-points) on 16 vCPUs (AMD EPYC).", "Our DFT code, HSE06 single point (8 atoms, 75 k-points): 81 s on 16 vCPUs (AMD EPYC).", "Our DFT code, r²SCAN DFPT permittivity and Born charges with their ground state (8 atoms, 45 k-points): 13 min on 4 vCPUs (Intel Xeon 6975P-C).", "Our DFT code, r²SCAN DFPT Γ-point phonons with their ground state (8 atoms, 45 k-points): 39 min on 4 vCPUs (AMD EPYC 9R45).", "pydefect, finite-size charge corrections, 14 runs: 2 to 3 s each on 4 vCPUs, summing to 35 s.", "Its runs, timed or not, include those on the perfect crystal, and the semilocal search for the defect's structures."]}}